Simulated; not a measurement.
{"formula": "Tm3Mg2Al2", "space_group": "Cmmm", "property": "electric field gradients and quadrupole couplings", "method": {"name": "r²SCAN", "program": "our DFT code", "known_error": "In our tests on 74 crystals, 83 quadrupole couplings of various elements lay typically 10% from the measured ones, and within 25% four times in five, though small ones can be far off."}, "notes": ["The gradients are for atoms at rest. Vzz is the tensor's principal value of largest size. A coupling is the size of eQVzz/h, for the isotope's tabulated quadrupole moment Q (Stone, IAEA, INDC(NDS)-0833, 2021). A site's number counts its element's sites in the structure's order.", "In our tests on five metals of lanthanides with 4f in the core, each relaxed in both codes, our DFT code's and VASP's gradients at atoms other than the lanthanide and Pt differed by up to a quarter, and small ones and their asymmetries by more.", "Any hyperfine field from the 4f moments of Tm is left out.", "The remaining notes are on the crystal's structure and ground state.", "Tm is calculated as trivalent, with its 4f electrons held in the core, so their moment and levels are left out. Its PAW file is pslibrary's, regenerated with an added f projector that was set by agreement with VASP."], "caution": "Some of these results are doubtful; see the notes after them.", "values": {"sites": {"Tm1": {"Vzz_1e21_V_per_m2": null}, "Tm2": {"Vzz_1e21_V_per_m2": null}, "Mg": {"Vzz_1e21_V_per_m2": 0.18, "asymmetry": 0.92, "isotope": "25Mg", "quadrupole_coupling_size_MHz": 0.854, "highest_NQR_line_MHz": 0.229}, "Al": {"Vzz_1e21_V_per_m2": 2.09, "asymmetry": 0.2, "Vzz_axis": "along c", "isotope": "27Al", "quadrupole_coupling_size_MHz": 7.39, "highest_NQR_line_MHz": 2.2}}}, "structure": {"cell": {"a": 4.384, "b": 21.778, "c": 3.496}, "sites": [["Tm", "2a", 0, 0, 0], ["Tm", "4i", 0, 0.1634, 0], ["Mg", "4j", 0, 0.4187, 0.5], ["Al", "4j", 0, 0.2825, 0.5]], "relaxed_in": "r²SCAN", "starting_structure": "a calculated one from the Alexandria database"}, "ground_state": {"method": "r²SCAN", "program": "our DFT code", "energy_above_hull_meV_per_atom": 34, "magnetic_order_without_4f_moments": "none"}, "notes_on_the_results": {"notes": ["In 10²¹ V/m², Vzz comes out as −3.62 (asymmetry 0.45) at Tm1 and −9.75 (asymmetry 0.14) at Tm2. That isn't given as a value, since the 4f electrons are frozen as a round shell, which leaves out their own gradient.", "By Löwdin's projections, Al's p orbital along the axis of Vzz holds 0.76 electrons, and the two across it 0.87 each on average. These counts move charge from anions to cations, so they compare only between sites with like neighbours, and to about 0.03 electron. So small an imbalance says little about the gradient.", "At Mg, a coarser mesh of k-points may change the gradient by up to a quarter, or by 0.04 × 10²¹ V/m² where it is small.", "Where the asymmetry is near 1, Vzz's sign and axis say little."]}, "run_times": {"this_property": ["Our DFT code, r²SCAN single point with electric field gradients, 2 runs (7 atoms): 5 s (1,080 k-points) and 9 s (2,520 k-points) on 16 vCPUs (AMD EPYC).", "Our DFT code, r²SCAN single point (7 atoms, 560 k-points): 15 s on 4 vCPUs (AMD EPYC).", "Together these used 4.7 vCPU-minutes."]}}